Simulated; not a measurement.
{"formula": "MnRe2O8", "space_group": "C2/m", "property": "effective masses", "method": {"name": "r²SCAN+U+rVV10 without spin–orbit coupling or phonons, as the bare bands' conductivity masses, averaged over each edge's carriers at 300 K", "program": "The DFT code and BoltzTraP2 26.3.1"}, "notes": ["The layers lie in the ab plane.", "A carrier's mass is the harmonic mean over directions.", "The distance to the next band is the least at one k-point, among the states within 0.1 eV of the edge.", "The moments are held in their order, which a real crystal may have lost at 300 K. Another order, even of nearly the same energy, can halve or double a heavy mass.", "Values are capped at 50 mₑ. A heavier mass is only rough, and the interpolation's noise can make it far too light.", "These masses can depend strongly on the U, and with the same U two codes differed by a quarter in one of our tests. Real carriers in such a crystal may hop as small polarons, which are left out.", "The remaining notes are on the crystal's structure and ground state.", "In our tests on oxides, the gap in r²SCAN with a U missed measured ones by 0.5 eV on average, and was about as often too wide as too narrow.", "r²SCAN+U+rVV10 can choose the wrong magnetic order, or give one to a crystal that really has none."], "caution": "Some of these results are doubtful; see the notes after them.", "values": {"electron_mass_mₑ": 2.7, "electron_masses_by_direction_mₑ": {"along b": 1.4, "at 15° from [10−1]": 2.7, "at 18° from [101]": 32}, "electron_mass_within_layers_mₑ": 2.2, "electron_density_of_states_mass_mₑ": 3.4, "effective_density_of_conduction_states_at_300_K_per_cm3": 1.6e+20, "distance_to_the_next_conduction_band_of_its_spin_eV": 0.04, "hole_mass_mₑ": 4.9, "hole_masses_by_direction_mₑ": {"along b": 2.1, "at 16° from [10−1]": 8.4, "at 17° from [101]": "over 50"}, "hole_mass_within_layers_mₑ": 3.6, "hole_density_of_states_mass_mₑ": 7.1, "effective_density_of_valence_states_at_300_K_per_cm3": 4.7e+20, "distance_to_the_next_valence_band_of_its_spin_eV": 0.03}, "structure": {"cell": {"a": 9.954, "b": 5.946, "c": 5.4, "beta": 92.5}, "sites": [["Mn", "2a", 0, 0, 0], ["Re", "4i", 0.3304, 0, 0.3092], ["O", "4i", 0.1561, 0, 0.2853], ["O", "4i", 0.3743, 0, 0.6193], ["O", "8j", 0.1123, 0.2569, 0.8289]], "relaxed_in": "r²SCAN+U+rVV10 (U = 1.7 eV on Mn)", "starting_structure": "a calculated one from the Materials Project"}, "ground_state": {"method": "r²SCAN+U+rVV10", "program": "dft", "energy_above_hull_meV_per_atom": 0, "magnetic_order": "antiferromagnetic"}, "notes_on_the_results": {"notes": ["Holes: 2.06 mₑ along b, 8.45 at 16° from [10−1] and 170 at 17° from [101], with a harmonic mean of 4.92. Within the layers the mass runs from 2.06 mₑ along b to 15.7 along a, with a harmonic mean of 3.64. Their density-of-states mass, with all bands and valleys, is 7.06 mₑ. At the edge's own wavevector, the next band of its spin lies 0.17 eV lower. Among the states within 0.1 eV of the edge, that vertical distance falls to about 0.03 eV.", "The magnetic cell is twice as large as the crystal's primitive cell. That folds the bands, so the next band can be the same one, brought from another wavevector.", "The remaining notes are on the crystal's structure and ground state.", "The crystal's relaxation began in space group P-3 with 11 atoms in the primitive cell, and didn't keep that symmetry.", "An estimate puts this formula's other structure higher. It rests on a stored DFT result in the DFT code's r²SCAN+U+rVV10."], "on_the_method": {"known_error": "We have no test on magnets or on bands as narrow as its holes', whose masses depend strongly on the functional and the U, and whose real carriers often hop as small polarons."}}, "run_times": {"this_property": ["r²SCAN+U+rVV10 single point with band energies, 5 runs (22 atoms, 192 k-points, spin-polarised): from 31 s (bands at 55 k-points) to 85 s (bands at 320 k-points) on 16 vCPUs (AMD EPYC), summing to 5.3 min.", "BoltzTraP2, band interpolation and Boltzmann transport (22 atoms, 14 bands, 557 irreducible k-points): 7 s on 4 vCPUs (Intel Xeon).", "Together these used 86 vCPU-minutes."]}}